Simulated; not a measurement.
{"formula": "Y2AgAu3", "space_group": "P4mm", "property": "Mössbauer parameters", "of": {"nucleus": "197Au"}, "method": {"name": "r²SCAN", "program": "dft", "known_error": "Those of linear gold(I) were 11 to 38% too small, and those of square-planar gold(III) up to 1.9 mm/s off, most of all where the measured one is near zero."}, "notes": ["Spin–orbit coupling is left out, which can move the gradients at and beside Au. In our tests it moved some heavy elements' by next to nothing, and Bi's in Bi₂Se₃ by over half.", "The line was fitted to shifts from −1.47 to +2.45 mm/s, so one outside that range may be further off."], "structure": {"cell": {"a": 3.733, "c": 9.034}, "sites": [["Y", "1a", 0, 0, 0], ["Y", "1b", 0.5, 0.5, 0.4897], ["Ag", "1a", 0, 0, 0.6693], ["Au", "1a", 0, 0, 0.3373], ["Au", "1b", 0.5, 0.5, 0.1591], ["Au", "1b", 0.5, 0.5, 0.8265]], "relaxed_in": "r²SCAN", "starting_structure": "a calculated one from the Open Quantum Materials Database"}, "values": {"sites": {"Au1": {"isomer_shift_mm_per_s": null, "quadrupole_splitting_mm_per_s": -1.58, "Vzz_1e21_V_per_m2": -14.9, "asymmetry": 0, "Vzz_axis": "along c (along its bonds to Ag and Y)"}, "Au2": {"isomer_shift_mm_per_s": null, "quadrupole_splitting_mm_per_s": -1.3, "Vzz_1e21_V_per_m2": -12.3, "asymmetry": 0, "Vzz_axis": "along c (along its bonds to Au and Y)"}, "Au3": {"isomer_shift_mm_per_s": null, "quadrupole_splitting_mm_per_s": -0.98, "Vzz_1e21_V_per_m2": -9.25, "asymmetry": 0, "Vzz_axis": "along c (along its bonds to Au and Y)"}}}, "ground_state": {"method": "r²SCAN", "program": "dft", "energy_above_hull_meV_per_atom": 0, "magnetic_order": "none"}, "notes_on_the_results": {"notes": ["The parameters are for atoms at rest. Velocities are for the γ ray of 77.3 keV. The splitting has the sign of eQVzz, for the ground level's tabulated quadrupole moment Q of +547 mb (Stone, IAEA, INDC(NDS)-0833, 2021). A site's number counts its element's sites in the structure's order.", "At Au1 the isomer shift comes out as +5.37 mm/s.", "At Au2 the isomer shift comes out as +5.04 mm/s.", "At Au3 the isomer shift comes out as +4.61 mm/s.", "By Löwdin's projections in the DFT code, Au1's d orbitals hold 9.62 electrons, and dxy + dx²−y² − (dxz + dyz)/2 − dz² is +0.02, with z along the axis of Vzz; Au2's d orbitals hold 9.63 electrons, and dxy + dx²−y² − (dxz + dyz)/2 − dz² is +0.02, with z along the axis of Vzz; Au3's d orbitals hold 9.66 electrons, and dxy + dx²−y² − (dxz + dyz)/2 − dz² is +0.02, with z along the axis of Vzz. These counts move charge from anions to cations, so they compare only between sites with like neighbours, and to about 0.03 electron. A positive imbalance makes Vzz more positive, but uneven p orbitals, which aren't counted, often outweigh it.", "The isomer shift is against a source in Pt, from the density at the nucleus by a straight line that is fitted to the measured shifts of 12 sites. It misses those by nearly a fifth of their range, so the shift isn't given as a value."]}, "run_times": {"this_property": ["r²SCAN single point with electric field gradients (6 atoms, 3,072 k-points): 97 s on 4 vCPUs (Intel Xeon).", "r²SCAN single point with electric field gradients on a coarser k-mesh as a check (6 atoms, 1,440 k-points): 66 s on 4 vCPUs (Intel Xeon).", "r²SCAN single point (6 atoms, 726 k-points): 26 s on 4 vCPUs (AMD EPYC).", "Together these used 13 vCPU-minutes."]}}